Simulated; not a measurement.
{"formula": "Mg3In4", "space_group": "Cmmm", "property": "optical response and colour of a metal", "method": {"name": "r²SCAN", "program": "dft", "known_error": "In our tests on 21 metals, its reflectance near 633 nm missed the measured one by 4 percentage points in the median, but by 19 to 28 in copper, TiN and AuAl₂, and in an earlier test by 38 in VN."}, "notes": ["The spectrum is that of independent particles, without local fields or spin–orbit coupling. The free electrons' damping isn't calculated, but taken as 0.1 eV. The transitions between bands are smeared by 0.1 eV, and their lifetimes, which would smooth peaks and dips, are left out.", "A reflectance is a flat surface's at normal incidence, and the colour is that of its mirror reflection in daylight. They and ε are means over polarisations. The film is free-standing and has that mean ε, and the sunlight is AM1.5G. The sphere is far smaller than the wavelength, and a value for a range is a mean over photon energy.", "The lowest plasmon is taken as the first energy at which ε₁ rises through zero with an ε₂ under 2, or under 5 if that zero is sharp. The strongest peak of energy loss can lie far higher. Over 8 eV ε₁ often grazes zero, so the plasmon can be many eV wide, and another zero could have counted. Its energy hasn't been tested against measurement."], "structure": {"cell": {"a": 3.284, "b": 30.878, "c": 3.211}, "sites": [["Mg", "2a", 0, 0, 0], ["Mg", "4i", 0, 0.1394, 0], ["In", "4j", 0, 0.292, 0.5], ["In", "4j", 0, 0.4302, 0.5]], "relaxed_in": "r²SCAN", "starting_structure": "a guess, made by putting other elements into another crystal's structure, and relaxing or resizing it with learned potentials"}, "values": {"unscreened_plasma_energy_of_free_electrons_eV": 7.93, "least_unscreened_plasma_energy_over_polarisations_eV": 6.77, "polarisation_of_plasmon_and_onset": "along a", "lowest_plasmon_eV": 11.58, "interband_onset_eV": null, "reflectance_percent": {"450 nm": 84, "550 nm": 84, "633 nm": 83, "650 nm": 84}, "permittivity_at_633_nm": {"ε1": -31, "ε2": 22}, "interband_ε2": {"0.5 eV": 119, "0.75 eV": 63, "1 eV": 43, "1.25 eV": 33, "1.5 eV": 34, "2 eV": 21, "3 eV": 6.4, "5 eV": 1.3}, "plasmonic_quality_−ε1/ε2_at_633_nm": 1.4, "colour_CIELAB": {"L*": 93, "a*": -1, "b*": 0, "C*": 1}, "sunlight_absorbed_by_an_opaque_piece_percent": 15, "daylight_through_a_10_nm_film_percent": 15, "width_of_hyperbolic_range_eV": 0.0, "absorption_of_a_small_sphere_in_water_um2_per_um3": {"400 to 700 nm": 6.1, "700 to 1350 nm": 1.8}, "mean_interband_ε2_from_800_to_2500_nm": 51}, "ground_state": {"method": "r²SCAN", "program": "dft", "energy_above_hull_meV_per_atom": 0, "magnetic_order": "none"}, "notes_on_the_results": {"notes": ["The free electrons' plasma energy is 7.93 eV (8.7 along a, 6.8 along b and 8.2 along c). The plasmon is given for light polarised along a, where the crystal conducts best. With the transitions between bands, the lowest plasmon lies at 11.58 eV, where that polarisation's ε₁ rises through zero and ε₂, with the free electrons' part, is 0.08.", "For light polarised along a, the ε₂ of the transitions between bands is already over 1 at 0.3 eV, the lowest energy that is looked at, so no onset is given. A clear window, in which it stays under 1 just above the plasmon, is looked for only where the plasmon lies under 5 eV.", "At 633 nm, depending on the polarisation, it reflects 89% along a, 79% along b and 82% along c, a contrast of 10 points.", "The absorption of a small sphere of it in water has no strong, clear peak between 0.5 and 5 eV, but rises to 105 μm² per μm³ by 5 eV. The sphere's plasmon needs ε₁ near −3.5 and a small ε₂.", "From 1.39 eV to 1.57 eV, ε₁ is negative for one polarisation and positive for another. But to count as hyperbolic it has to be larger in size than ε₂ in both, and no such range is 0.05 eV wide. Within that stretch it comes nearest at 1.48 eV, where ε is −58 + 38i along a, 8.4 + 44i along b and −49 + 26i along c."]}, "run_times": {"this_property": ["r²SCAN single point with independent-particle optics (7 atoms, 360 k-points, 46 empty bands, k·p interpolation between the k-points): 14 min on 4 vCPUs (AMD EPYC)."]}}